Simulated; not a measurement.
{"material": "amorphous Y₂O₃ on 4H-SiC", "family": "amorphous insulators on GaN and silicon carbide", "design": {"channel": "4H-SiC", "host": "Y", "guest": null, "share": 0.3, "nitrogen": 0}, "what": "one cell of amorphous Y₂O₃", "formula": "Y40O60", "method": "Quenched from the melt with the learned potential PET-MAD, which also gave the vibrations, and relaxed with its cell in r²SCAN (our DFT code). The gap with vibrations is from one snapshot, so its difference from the gap at rest is noisy. A gap is at Γ. It passes over one filled level for every 20 anions, and up to as many empty ones that are spread over fewer than ten atoms. The optical permittivity is from r²SCAN in VASP.", "check_against_measurements": {"summary": "Barriers for holes were compared with 18 photoemission values from three groups, mostly of simple oxides on GaN. A change of insulator within one group's values was 0.63 eV off, against 1.03 eV for predicting no change, but among the metal oxides alone it was hardly better than predicting no change. Barriers for electrons failed the same check (1.6 eV off, no better than no change), and oxynitrides, the interface's own dipole and the other properties are unchecked.", "properties": {"barrier for holes": {"bar": "missed, with an error in a change of 0.63 eV, where 0.5 was allowed and predicting no change gives 1.03", "least_change_taken_as_resolved": "0.65 eV"}}, "failed": {"barrier for electrons": "an error in a change of 1.63 eV, against a bar of 0.50 and 1.60 for predicting no change"}}, "caveats": ["The hybrid's gaps of these glasses can miss those of real films by about 2 eV either way. Silica's is 9.9 eV against a measured 8.9 (Afanas'ev and Stesmans, 2000), and MgO's barriers on GaN are 2.3 eV for holes and 0.1 for electrons, against a measured 1.2 and 2.8 (Supardan and colleagues, 2019)."], "caution": "Some of these results are doubtful; see the notes after them.", "quench_ps": 13.8, "partly_crystallised": true, "density_g_cm3": 4.906, "optical_permittivity_zz": 3.801, "gap_ev": {"r2scan": 3.623, "hse06": 4.611, "dielectric_dependent_pbe0": 5.457, "dielectric_dependent_pbe0_with_vibrations": 5.315}, "cations": {"Y": {"anions_around": 6.025, "median_bond_angstrom": 2.285}}, "largest_force_left_ev_angstrom": 0.164, "structure_from_learned_potential": {"lattice_angstrom": [[11.454, 0.0, 0.0], [0.0, 11.454, 0.0], [0.0, 0.0, 11.454]], "sites_fractional": [["O", 0.4927, 0.0596, 0.98], ["Y", 0.476, 0.4027, 0.3103], ["O", 0.6843, 0.3584, 0.2204], ["O", 0.2989, 0.629, 0.9209], ["Y", 0.1641, 0.9581, 0.6047], ["Y", 0.3161, 0.2954, 0.6273], ["O", 0.3552, 0.7095, 0.5967], ["Y", 0.6005, 0.2211, 0.0867], ["O", 0.5293, 0.0427, 0.443], ["O", 0.8588, 0.4231, 0.4565], ["Y", 0.0066, 0.3663, 0.5961], ["O", 0.3737, 0.5132, 0.4312], ["Y", 0.3355, 0.066, 0.8402], ["O", 0.9284, 0.2072, 0.9578], ["O", 0.2051, 0.1476, 0.9632], ["Y", 0.8762, 0.0636, 0.0848], ["Y", 0.7339, 0.8084, 0.094], ["Y", 0.7339, 0.8524, 0.5906], ["O", 0.3049, 0.9102, 0.7232], ["Y", 0.5726, 0.1875, 0.5637], ["O", 0.5656, 0.8403, 0.7413], ["O", 0.0144, 0.5557, 0.5556], ["Y", 0.5297, 0.3911, 0.8422], ["Y", 0.176, 0.0219, 0.1066], ["O", 0.3027, 0.7054, 0.155], ["O", 0.1294, 0.642, 0.3471], ["O", 0.9901, 0.9861, 0.7057], ["O", 0.0646, 0.6005, 0.0489], ["O", 0.1801, 0.3952, 0.0341], ["Y", 0.45, 0.5832, 0.0664], ["Y", 0.3227, 0.2799, 0.0709], ["O", 0.7299, 0.1758, 0.4569], ["Y", 0.2117, 0.5722, 0.5201], ["O", 0.3009, 0.9657, 0.4669], ["O", 0.0968, 0.8675, 0.198], ["O", 0.3281, 0.9582, 0.2187], ["O", 0.4136, 0.2543, 0.4596], ["O", 0.8299, 0.9523, 0.4519], ["O", 0.0902, 0.8668, 0.456], ["Y", 0.6603, 0.6739, 0.8421], ["Y", 0.8104, 0.5723, 0.5932], ["Y", 0.6248, 0.0296, 0.832], ["Y", 0.9477, 0.5825, 0.8932], ["O", 0.5964, 0.8592, 0.2205], ["O", 0.594, 0.8217, 0.4744], ["O", 0.8093, 0.7359, 0.7159], ["Y", 0.1637, 0.7585, 0.0053], ["O", 0.6186, 0.5334, 0.9693], ["Y", 0.7264, 0.5112, 0.1188], ["Y", 0.6815, 0.9983, 0.3328], ["O", 0.8629, 0.4368, 0.005], ["O", 0.9789, 0.2103, 0.4606], ["O", 0.5605, 0.5703, 0.223], ["O", 0.4858, 0.3666, 0.026], ["O", 0.0211, 0.9773, 0.9705], ["O", 0.5129, 0.355, 0.65], ["O", 0.504, 0.5845, 0.7732], ["Y", 0.9167, 0.8634, 0.843], ["Y", 0.4517, 0.9115, 0.5746], ["O", 0.8381, 0.9186, 0.2056], ["O", 0.288, 0.9106, 0.9741], ["O", 0.054, 0.7378, 0.8489], ["Y", 0.8251, 0.3256, 0.8441], ["O", 0.659, 0.2361, 0.8835], ["O", 0.7633, 0.9555, 0.9542], ["Y", 0.8758, 0.0979, 0.5744], ["O", 0.2813, 0.4804, 0.6726], ["Y", 0.0522, 0.1295, 0.8323], ["Y", 0.9489, 0.5634, 0.3628], ["O", 0.0336, 0.4246, 0.254], ["Y", 0.2185, 0.4633, 0.8534], ["O", 0.8033, 0.655, 0.2249], ["O", 0.3454, 0.3148, 0.8391], ["O", 0.4774, 0.0874, 0.702], ["Y", 0.3854, 0.7426, 0.7878], ["O", 0.7256, 0.1257, 0.1946], ["O", 0.5438, 0.7581, 0.9895], ["Y", 0.4478, 0.8944, 0.0863], ["O", 0.2236, 0.1756, 0.2244], ["Y", 0.1079, 0.2673, 0.3397], ["O", 0.0356, 0.4267, 0.8024], ["O", 0.4628, 0.2179, 0.2127], ["O", 0.7804, 0.4977, 0.7672], ["O", 0.6409, 0.5655, 0.5014], ["O", 0.7208, 0.0328, 0.668], ["Y", 0.9437, 0.8426, 0.3439], ["Y", 0.377, 0.1028, 0.3418], ["Y", 0.4768, 0.5432, 0.5889], ["Y", 0.6481, 0.6858, 0.353], ["O", 0.344, 0.4442, 0.188], ["Y", 0.8191, 0.2709, 0.3282], ["O", 0.8165, 0.7086, 0.956], ["O", 0.9673, 0.1974, 0.2042], ["O", 0.8342, 0.7099, 0.45], ["O", 0.201, 0.1389, 0.6976], ["Y", 0.0072, 0.3399, 0.0743], ["Y", 0.1864, 0.5452, 0.1863], ["O", 0.9204, 0.2301, 0.7087], ["Y", 0.2315, 0.8231, 0.3227], ["O", 0.17, 0.3585, 0.5011]]}, "structure_after_r2scan": {"lattice_angstrom": [[11.802, -0.004, -0.098], [-0.004, 11.774, -0.136], [-0.098, -0.136, 11.002]], "sites_fractional": [["O", 0.527, 0.0254, 0.9771], ["Y", 0.4685, 0.4134, 0.2989], ["O", 0.6633, 0.3555, 0.2123], ["O", 0.2842, 0.6434, 0.9165], ["Y", 0.2073, 0.9953, 0.6152], ["Y", 0.3051, 0.3287, 0.6173], ["O", 0.3677, 0.7568, 0.5571], ["Y", 0.5991, 0.1994, 0.0872], ["O", 0.5384, 0.0601, 0.4248], ["O", 0.8225, 0.4122, 0.4559], ["Y", 0.9704, 0.3637, 0.5982], ["O", 0.3112, 0.5172, 0.3994], ["Y", 0.3988, 0.0983, 0.8328], ["O", 0.955, 0.2277, 0.9704], ["O", 0.2611, 0.1289, 0.9597], ["Y", 0.8742, 0.0918, 0.0829], ["Y", 0.7761, 0.8094, 0.1107], ["Y", 0.7571, 0.8102, 0.6035], ["O", 0.3495, 0.9382, 0.7307], ["Y", 0.57, 0.2053, 0.551], ["O", 0.6009, 0.8416, 0.7373], ["O", 0.9824, 0.5463, 0.555], ["Y", 0.5202, 0.4084, 0.817], ["Y", 0.1969, 0.0154, 0.1013], ["O", 0.3006, 0.7028, 0.1853], ["O", 0.0811, 0.6706, 0.3568], ["O", 0.0503, 0.0171, 0.7198], ["O", 0.0963, 0.5621, 0.0498], ["O", 0.1531, 0.3362, 0.9746], ["Y", 0.4262, 0.604, 0.0627], ["Y", 0.3282, 0.2956, 0.0294], ["O", 0.7402, 0.1518, 0.4875], ["Y", 0.1547, 0.5573, 0.5151], ["O", 0.3291, 0.9864, 0.4684], ["O", 0.1227, 0.865, 0.1986], ["O", 0.3477, 0.9587, 0.2206], ["O", 0.4058, 0.272, 0.4426], ["O", 0.8514, 0.9203, 0.4701], ["O", 0.1167, 0.9081, 0.4623], ["Y", 0.633, 0.6813, 0.8479], ["Y", 0.7197, 0.5159, 0.5835], ["Y", 0.6696, 0.0051, 0.8388], ["Y", 0.9089, 0.5949, 0.8711], ["O", 0.6221, 0.8481, 0.2099], ["O", 0.6201, 0.8391, 0.4714], ["O", 0.781, 0.6535, 0.726], ["Y", 0.1627, 0.7459, 0.031], ["O", 0.5738, 0.5229, 0.9673], ["Y", 0.7055, 0.5148, 0.1057], ["Y", 0.7001, 0.986, 0.3553], ["O", 0.848, 0.4448, 0.9959], ["O", 0.9653, 0.2067, 0.4635], ["O", 0.5475, 0.5761, 0.2119], ["O", 0.4927, 0.2546, 0.9308], ["O", 0.0381, 0.021, 0.9854], ["O", 0.4877, 0.3689, 0.6296], ["O", 0.496, 0.6029, 0.7448], ["Y", 0.9548, 0.9135, 0.8489], ["Y", 0.4809, 0.9231, 0.5717], ["O", 0.8722, 0.9326, 0.2167], ["O", 0.2903, 0.8762, 0.9792], ["O", 0.0184, 0.7467, 0.8898], ["Y", 0.8237, 0.3009, 0.856], ["O", 0.7331, 0.1639, 0.9455], ["O", 0.8, 0.9317, 0.9662], ["Y", 0.9015, 0.0763, 0.5864], ["O", 0.261, 0.5234, 0.6657], ["Y", 0.0931, 0.1707, 0.8586], ["Y", 0.9145, 0.5636, 0.3711], ["O", 0.051, 0.439, 0.277], ["Y", 0.1862, 0.4896, 0.8588], ["O", 0.7947, 0.6472, 0.2321], ["O", 0.3327, 0.3794, 0.838], ["O", 0.5443, 0.0871, 0.6957], ["Y", 0.3745, 0.7688, 0.8092], ["O", 0.7225, 0.1169, 0.2133], ["O", 0.4988, 0.7547, 0.9644], ["Y", 0.4639, 0.8938, 0.0887], ["O", 0.2052, 0.1565, 0.2423], ["Y", 0.089, 0.2631, 0.341], ["O", 0.0052, 0.4496, 0.7911], ["O", 0.4449, 0.2401, 0.1897], ["O", 0.7076, 0.3999, 0.7389], ["O", 0.5727, 0.5408, 0.4578], ["O", 0.8144, 0.9617, 0.7183], ["Y", 0.9879, 0.8495, 0.344], ["Y", 0.3778, 0.1191, 0.3312], ["Y", 0.4221, 0.5811, 0.5648], ["Y", 0.6371, 0.6883, 0.3457], ["O", 0.3422, 0.4543, 0.1455], ["Y", 0.7983, 0.2587, 0.3347], ["O", 0.7688, 0.6651, 0.9836], ["O", 0.9411, 0.239, 0.2112], ["O", 0.7822, 0.6625, 0.4741], ["O", 0.2558, 0.1663, 0.6967], ["Y", 0.0048, 0.38, 0.0781], ["Y", 0.199, 0.5508, 0.2314], ["O", 0.9304, 0.2221, 0.7188], ["Y", 0.26, 0.8411, 0.3453], ["O", 0.1406, 0.3624, 0.5181]]}, "notes_on_the_results": {"known_limit": "Against 12 measured cases on GaN and SiC, ten of this method's conduction edges were within about 0.8 eV, as often high as low. MgO's was about 3 eV too low, and that of an oxide of Al and Ti 1.5 eV too high. So a change in the barrier for electrons between insulators was no better than predicting none. "}, "run_times": ["r²SCAN and HSE06 on the channel's crystal in our DFT code (8 atoms): 8 s on 16 vCPUs (Intel Xeon).", "melt, quench and vibrations of the glass with PET-MAD, 6 runs (100 atoms): 794 to 1,457 s each on 4 vCPUs (AMD EPYC, Intel Xeon).", "r²SCAN relaxation of the glass in our DFT code, 6 runs (100 atoms): 71 to 793 s each on 16 vCPUs (AMD EPYC, Intel Xeon).", "levels of the glass in our DFT code, once with HSE06 and twice with dielectric-dependent PBE0, 6 runs (100 atoms): 268 to 374 s each on 16 vCPUs (AMD EPYC, Intel Xeon).", "melt and quench of the insulator on the channel with PET-MAD, 10 runs (270 atoms): 804 to 2,612 s each on 16 vCPUs (AMD EPYC, Intel Xeon).", "r²SCAN relaxation of the stack in our DFT code, 10 runs (366 atoms): 204 to 384 s each on 16 vCPUs (AMD EPYC, Intel Xeon)."]}